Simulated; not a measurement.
{"formula": "NiZrSnS3", "space_group": "P2_1/m", "property": "effective masses", "method": {"name": "r²SCAN+rVV10 without spin–orbit coupling or phonons, as the bare bands' conductivity masses, averaged over each edge's carriers at 300 K", "program": "The DFT code and BoltzTraP2 26.3.1", "known_error": "We have no test on the edges of a gap that may lie between d levels, whose masses depend strongly on the functional."}, "notes": ["A carrier's mass is the harmonic mean over directions.", "The distance to the next band is the least at one k-point, among the states within 0.1 eV of the edge.", "Values are capped at 50 mₑ. A heavier mass is only rough, and the interpolation's noise can make it far too light.", "Coordinates of k are in the reciprocal axes of the conventional cell."], "caution": "Some of these results are doubtful; see the notes after them.", "values": {"electron_mass_mₑ": 1.0, "electron_masses_by_direction_mₑ": {"along b": 0.7, "at 7° from the normal to the bc plane": 1.2, "at 7° from c": 1.5}, "electron_mass_within_layers_mₑ": 0.91, "electron_density_of_states_mass_mₑ": 1.6, "effective_density_of_conduction_states_at_300_K_per_cm3": 5.1e+19, "conduction_bottom_at": "near k = (0.04, 0, −0.3)", "distance_to_the_next_conduction_band_eV": 0.34, "hole_mass_mₑ": 1.2, "hole_masses_by_direction_mₑ": {"along b": 0.47, "along [101]": 3.2, "at 12° from [10−1]": "over 50"}, "hole_mass_within_layers_mₑ": 0.82, "hole_density_of_states_mass_mₑ": 3.0, "effective_density_of_valence_states_at_300_K_per_cm3": 1.3e+20, "valence_top_at": "Γ", "distance_to_the_next_valence_band_eV": 0.18}, "structure": {"cell": {"a": 7.472, "b": 3.654, "c": 9.31, "beta": 107.64}, "sites": [["Ni", "2e", 0.0533, 0.25, 0.1173], ["Zr", "2e", 0.6854, 0.25, 0.6567], ["Sn", "2e", 0.2047, 0.25, 0.8309], ["S", "2e", 0.0796, 0.25, 0.3615], ["S", "2e", 0.5634, 0.25, 0.3606], ["S", "2e", 0.7634, 0.25, 0.9384]], "relaxed_in": "r²SCAN+rVV10", "starting_structure": "a calculated one from the Alexandria database"}, "ground_state": {"method": "r²SCAN+rVV10", "program": "dft", "energy_above_hull_meV_per_atom": 103, "magnetic_order": "none"}, "notes_on_the_results": {"notes": ["Holes, whose edge lies at Γ: 0.47 mₑ along b, 3.23 along [101] and 110 at 12° from [10−1], with a harmonic mean of 1.23. Within the layers the mass runs from 0.47 mₑ along b to 3.23 along [101], with a harmonic mean of 0.82. Their density-of-states mass, with all bands and valleys, is 2.99 mₑ. At the edge's own wavevector, the next band lies 0.65 eV lower. Among the states within 0.1 eV of the edge, that vertical distance falls to about 0.18 eV.", "The gap of these bands, 0.31 eV, is well under HSE06's with spin–orbit coupling, 0.76, but HSE06 can overstate the gaps of such compounds, so either may be the nearer.", "The remaining notes are on the crystal's structure and ground state.", "In r²SCAN+rVV10, a gap as narrow as this crystal's is often half the real one, or less."]}, "run_times": {"this_property": ["r²SCAN+rVV10 single point with band energies, 5 runs (12 atoms, 100 k-points): from 12 s (bands at 72 k-points) to 20 s (bands at 320 k-points) on 16 vCPUs (Intel Xeon), summing to 77 s.", "r²SCAN+rVV10 single point with band energies (12 atoms, 100 k-points, bands at 1 k-point): 17 s on 4 vCPUs (Intel Xeon).", "BoltzTraP2, band interpolation and Boltzmann transport (12 atoms, 5 bands, 568 irreducible k-points): 7 s on 4 vCPUs (AMD EPYC).", "Together these used 22 vCPU-minutes."]}}